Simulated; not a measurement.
{"formula": "CaSb2F12", "space_group": "P-1", "property": "Seebeck coefficient against doping and temperature", "of": {"carriers": "electrons"}, "method": {"name": "Boltzmann equation at a constant relaxation time, on HSE06's bands with spin–orbit coupling, as our own script fitted them to its levels and r²SCAN's", "program": "The DFT code and BoltzTraP2 26.3.1", "known_error": "In our only tests with gaps over 1 eV in r²SCAN, on three oxides and TiCoSb, whose gaps reach 2.2 eV, it fell short of all 14 measured coefficients, typically by a third. Our checks add no k-points between the lines that a note describes, so a value can occasionally be off by several times what they show, above all where many bands cross near an edge, as in a supercell."}, "notes": ["Each mass is that of one parabolic band with as many electrons and the same conductivity or Seebeck coefficient.", "The values without an axis are for grains of all orientations side by side. In so low a symmetry the axes are the conductivity's principal ones, which are found anew at each doping and temperature.", "While one sign of carrier conducts, the coefficient depends on how the relaxation time changes with energy, and not on its length. The second set of values has scattering in proportion to the density of states, which in doped crystals missed measurements by more, nearly always falling short, and sometimes had the wrong sign.", "The highest power factor is sought among the dopings of 10¹⁷ to 10²¹ per cm³ that give the coefficient the carriers' own sign, and leave the Fermi level within 0.5 eV of the gap.", "Doping only moves the Fermi level in the static crystal's bands, which is crude at 10²¹ per cm³. Phonon drag and polarons are left out, and whether the crystal can be so doped or so heated isn't calculated.", "The remaining notes are on the crystal's structure and ground state.", "The gap of a halide in r²SCAN+rVV10 is typically 25 to 35% too narrow, by our tests."], "structure": {"cell": {"a": 5.076, "b": 5.645, "c": 8.608, "alpha": 105.23, "beta": 90.65, "gamma": 115.41}, "sites": [["Ca", "1a", 0, 0, 0], ["Sb", "2i", 0.2349, 0.4784, 0.7255], ["F", "2i", 0.1685, 0.741, 0.2862], ["F", "2i", 0.1938, 0.7225, 0.629], ["F", "2i", 0.2155, 0.7169, 0.9308], ["F", "2i", 0.2929, 0.2723, 0.8587], ["F", "2i", 0.2928, 0.2584, 0.5413], ["F", "2i", 0.3472, 0.2907, 0.216]], "relaxed_in": "r²SCAN+rVV10", "starting_structure": "a guess, made by putting other elements into another crystal's structure, and relaxing or resizing it with learned potentials"}, "values": {"net_doping_per_cm3": [1e+18, 1e+19, 1e+20, 1e+21], "seebeck_coefficient_microvolt_per_K": {"300 K": [-470, -275, -108, -26], "600 K": [-562, -365, -179, -49], "900 K": [-615, -417, -225, -70]}, "seebeck_coefficient_with_scattering_by_density_of_states_microvolt_per_K": {"300 K": [-422, -230, -74, -7], "600 K": [-510, -314, -132, -14], "900 K": [-560, -363, -173, -23]}, "seebeck_coefficient_by_axis_microvolt_per_K": {"best conducting": {"300 K": [-470, -275, -108, -27], "600 K": [-562, -365, -179, -47], "900 K": [-614, -416, -224, -74]}, "second": {"300 K": [-470, -275, -108, -27], "600 K": [-561, -364, -178, -51], "900 K": [-615, -417, -225, -72]}, "third": {"300 K": [-470, -275, -108, -26], "600 K": [-562, -365, -179, -50], "900 K": [-616, -418, -226, -64]}}, "conductivity_over_relaxation_time_1e18_per_ohm_m_s": {"300 K": [0.033, 0.32, 3.1, 24], "600 K": [0.031, 0.31, 3.0, 23], "900 K": [0.029, 0.29, 2.8, 22]}, "conductivity_over_relaxation_time_by_axis_1e18_per_ohm_m_s": {"best conducting": {"300 K": [0.033, 0.33, 3.2, 25], "600 K": [0.032, 0.32, 3.1, 24], "900 K": [0.03, 0.3, 2.9, 22]}, "second": {"300 K": [0.032, 0.32, 3.1, 24], "600 K": [0.031, 0.31, 3.0, 23], "900 K": [0.029, 0.29, 2.8, 22]}, "third": {"300 K": [0.032, 0.32, 3.1, 24], "600 K": [0.03, 0.3, 2.9, 23], "900 K": [0.028, 0.28, 2.8, 22]}}, "fermi_level_above_the_conduction_band_bottom_eV": {"300 K": [-0.08, -0.01, 0.08, 0.38], "600 K": [-0.21, -0.09, 0.06, 0.37], "900 K": [-0.36, -0.18, 0.02, 0.35]}, "conductivity_mass_in_electron_masses": {"300 K": [0.86, 0.87, 0.9, 1.2], "600 K": [0.91, 0.92, 0.94, 1.2], "900 K": [0.97, 0.98, 1.0, 1.3]}, "seebeck_mass_in_electron_masses": {"300 K": [0.83, 0.83, 0.85, 0.88], "600 K": [0.85, 0.85, 0.86, 0.83], "900 K": [0.85, 0.85, 0.86, 0.8]}, "highest_power_factor_over_relaxation_time_1e10_W_per_m_K2_s": {"300 K": 3.7, "600 K": 9.9, "900 K": 16}, "doping_at_that_power_factor_per_cm3": {"300 K": 7e+19, "600 K": 2e+20, "900 K": 3e+20}, "seebeck_coefficient_at_that_power_factor_microvolt_per_K": {"300 K": -129, "600 K": -141, "900 K": -150}, "gap_of_these_bands_eV": 7.47}, "ground_state": {"method": "r²SCAN+rVV10", "program": "dft", "energy_above_hull_meV_per_atom": 0, "magnetic_order": "none"}, "notes_on_the_results": {"notes": ["The bands are r²SCAN's, corrected by a fit to HSE06's own levels at 40 k-points. Near the edges the fit misses a point that is left out of it by about 3 meV, on average.", "The bands have a gap of 7.47 eV, against a gap of 5.98 eV in r²SCAN with spin–orbit coupling.", "Within 0.3 eV of their bottom, the conduction bands have minima at Γ (one valley).", "The sums count the calculated bands' states within 1.2 eV of the band edges, with BoltzTraP2's limit on the Fermi function's argument (fd._FD_XMAX) set to 60. For the second set, our script finds the mean squared velocity at each energy in bins of 0.005 meV, on up to eight randomly shifted k-meshes.", "BoltzTraP2 interpolated the bands from 626 k-points that symmetry leaves distinct, and misses further points near the edges by about 1 meV. The crystal's lattice planes lie up to 8.2 Å apart, so each k-point near a band edge was put on a line of 12 across the zone, at right angles to those planes. As a check, the sums were repeated with lines of half as many, and with a Fourier series that is smoother from one line to the next, each time with other random shifts. That changes the given tables of Seebeck coefficients and conductivities by 2% or less, with a coefficient's size taken as at least 86 μV/K and at most 500."]}, "run_times": {"this_property": ["r²SCAN single point (15 atoms, 48 k-points): 8 s on 4 vCPUs (AMD EPYC).", "r²SCAN single point (15 atoms, 210 k-points): 10 s on 16 vCPUs (AMD EPYC).", "r²SCAN single point with band energies, 2 runs (15 atoms, 48 k-points): 8 s (bands at 44 k-points) and 14 s (bands at 190 k-points) on 16 vCPUs (AMD EPYC).", "r²SCAN+SOC single point with band energies, 4 runs (15 atoms, 48 k-points): from 14 s (bands at 10 k-points) to 40 s (bands at 106 k-points) on 16 vCPUs (Intel Xeon), summing to 1.7 min.", "Gaussian-process model of a hybrid's correction to the bands, 3 runs: 1 s each on 4 vCPUs (AMD EPYC), summing to 3 s.", "HSE06+SOC single point with band energies, 2 runs (15 atoms, 18 k-points, light settings): 68 s (bands at 12 k-points) and 1.8 min (bands at 18 k-points) on 16 vCPUs (Intel Xeon).", "r²SCAN+SOC single point with band energies, 4 runs (15 atoms, 48 k-points): from 74 s to 82 s (both of those: bands at 118 k-points) on 16 vCPUs (Intel Xeon), summing to 5.1 min.", "BoltzTraP2, band interpolation and Boltzmann transport, 3 runs (15 atoms, 21 bands): from 43 s to 55 s (both of those: 626 irreducible k-points) on 4 vCPUs (Intel Xeon), summing to 2.5 min.", "BoltzTraP2, band interpolation and search for valleys (15 atoms, 21 bands, 159 irreducible k-points): 3 s on 4 vCPUs (Intel Xeon).", "Together these used 2.9 vCPU-hours."]}}